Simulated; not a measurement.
{"formula": "BaGa4O7", "space_group": "P6_3/m", "property": "surface energy and band edges", "of": {"face": "(1 0 -1 1)", "termination": "half a plane of O, with Ba (out of BaO2) at 0.77 Å, 2 O (out of BaO2) at 1.42 Å, Ga at 1.60 Å, Ga at 1.85 Å, O at 2.06 Å, half a plane of O at 2.17 Å and Ga at 2.54 Å beneath it as cut"}, "method": {"name": "r²SCAN on a slab, with HSE06 for the band edges that are marked so", "program": "dft", "known_error": "In our tests on ten faces, ionisation energies were on average 0.4 eV off in HSE06 and 0.8 in r²SCAN, and up to 1.1 and 1.7 too low (MgO), and seven faces' affinities 0.3 and 0.4 eV off on average, and up to 0.9 and 1.2; the surface energy is untested."}, "notes": ["The band edges are the crystal's own, and leave out the face's states in the gap.", "The cut isn't flat, but goes round some atoms.", "The cut breaks 13.7 Ga–O (1.96 to 2.02 Å) and 8.2 Ba–O (2.83 to 2.93 Å) bonds per nm², for the two new faces together.", "The slab is bare and stoichiometric. A learned potential (PET-OMat) chose its cut and starting positions, from which r²SCAN relaxed it, with its middle held. A reconstruction may have been missed.", "The remaining notes are on the crystal's structure and ground state.", "The gap in r²SCAN is typically 20 to 30% too narrow, by our tests."], "caution": "Some of these results are doubtful; see the notes after them.", "values": {"surface_energy_J_per_m2": 1.32, "ionisation_energy_eV": 6.86, "electron_affinity_eV": 3.04, "ionisation_energy_hse06_eV": 7.63, "electron_affinity_hse06_eV": 2.73, "gap_at_face_eV": 2.31, "filled_surface_states_above_valence_top_eV": 1.33, "empty_surface_states_below_conduction_bottom_eV": 0.17, "tensile_surface_stress_averaged_over_directions_N_per_m": 0.9, "outer_atoms_move_out_from_slab_middle_A": {"O": 0.12}}, "structure": {"cell": {"a": 5.08, "c": 13.707}, "sites": [["Ba", "2c", "1/3", "2/3", 0.25], ["Ga", "4e", 0, 0, 0.115], ["Ga", "4f", "1/3", "2/3", 0.5067], ["O", "2a", 0, 0, 0.25], ["O", "12i", 0.0076, 0.3557, 0.081]], "relaxed_in": "r²SCAN", "starting_structure": "a guess, made by putting other elements into another crystal's structure, and relaxing or resizing it with learned potentials", "slab": {"atoms": 120, "thickness_A": 20.9, "surface_cell": {"a": 5.08, "b": 14.62, "gamma": 80.0}}}, "ground_state": {"method": "r²SCAN", "program": "dft", "energy_above_hull_meV_per_atom": 0, "magnetic_order": "none"}, "notes_on_the_results": {"notes": ["Relaxing moves O atoms by up to 1.1 Å, so the values are of a face that has rearranged, and may no longer end as it was cut.", "Another cut of this face gives 1.22 J/m².", "The remaining notes are on the crystal's structure and ground state.", "Learned potentials relaxed some other structures of this formula and put them higher, and DFT didn't calculate them, so one may still be lower."]}, "run_times": {"this_property": ["The learned potential PET-OMat, first guess at the structure, which DFT may not use (24 atoms): 9 s on 4 vCPUs (Intel Xeon).", "The learned potential PET-OMat, screening and relaxations of candidate slabs, 4 runs: from 57 s (at most 128 atoms, 1 face) to 6.2 min (at most 128 atoms, 11 faces) on 16 vCPUs, summing to 13 min.", "r²SCAN relaxation in a fixed cell, 8 runs (cell with vacuum): from 11 s (24 atoms, 16 k-points, 5 steps) to 2.1 min (120 atoms, 8 k-points, 6 steps) on 16 vCPUs, summing to 7.7 min.", "r²SCAN single point, 11 runs (cell with vacuum): from 10 s (48 atoms, 16 k-points) to 67 s (120 atoms, 8 k-points) on 16 vCPUs, summing to 6.0 min.", "r²SCAN single point, 5 runs (24 atoms): from 12 s (32 k-points) to 30 s (48 k-points) on 4 vCPUs (AMD EPYC), summing to 1.7 min.", "r²SCAN single point with band energies, 4 runs (cell with vacuum): from 23 s (48 atoms, 16 k-points, bands at 14 k-points) to 2.7 min (120 atoms, 8 k-points, bands at 22 k-points) on 16 vCPUs (AMD EPYC), summing to 7.6 min.", "r²SCAN single point with band energies (24 atoms, 32 k-points, bands at 1 k-point): 12 s on 4 vCPUs (AMD EPYC).", "HSE06 single point with band energies (24 atoms, 32 k-points, bands at 1 k-point): 26 s on 16 vCPUs (AMD EPYC).", "HSE06 single point, 4 runs (cell with vacuum): from 24 s (24 atoms, 9 k-points) to 1.8 min (72 atoms, 3 k-points) on 16 vCPUs (AMD EPYC), summing to 4.2 min.", "Together these used 11 vCPU-hours.", "These runs were for 4 cuts of its faces together."]}}